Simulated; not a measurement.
{"formula": "K4BiPu3O12", "space_group": "I4/mmm", "property": "relaxed structure and formation energy", "method": {"name": "r²SCAN", "program": "dft", "known_error": "On compounds of Pa to Cm in our tests, with or without rVV10, it missed over 50 measured formation enthalpies by 0.07 to 0.08 eV per atom and 147 volumes by 2.2% on average."}, "notes": ["A learned potential took the relaxation's first steps, and DFT finished it. No distortion of lower symmetry was looked for, except any that an order of spins or orbitals brings, so the crystal may be unstable against one.", "The values with spin–orbit coupling rest on a further run, with no atom moved and the spins started along c. All the others leave it out. With Pa to Cm we haven't tested the coupling's effect on the formation energy against measurement, and it can differ much between functionals and between programs.", "The hull is built from a list of measured and predicted phases of these elements, in the same method. Most of those were relaxed by a learned potential and then loosely by DFT, which in a few left the potential's cell as it was.", "In our tests the cohesive energies of Th to Cm missed by up to 1 eV per atom.", "Without spin–orbit coupling, which lowers free atoms of Tl, Pb, Bi and Po, the cohesive energy is too high.", "The density takes Pu's mass number as 244.", "A label such as Pu1 counts that element's sites, in the structure's order.", "Our list of phases has no other structure of this formula, so none was compared.", "A partly filled 5f shell has several states in r²SCAN, and a calculation can end in one that is up to 0.1 eV per atom above the lowest, with another gap and another ranking of the magnetic orders. An order of the 5f electrons can distort a crystal far more here than it really does: in our tests it strained a cubic one by 3.5%.", "The moments on plutonium are the spins alone, without the orbital moment, which opposes the spin and is usually as large or larger. The real moments on plutonium, and their order, may be quite different, or they may vanish.", "Plutonium has no stable isotope, so this crystal is radioactive.", "With spin–orbit coupling a gap in r²SCAN is usually too narrow, so it needn't be nearer the real one than the gap without.", "r²SCAN can choose the wrong magnetic order, or give one to a crystal that really has none."], "caution": "Some of these results are doubtful; see the notes after them.", "values": {"formation_energy_eV_per_atom": -2.428, "energy_above_hull_meV_per_atom": 27, "cohesive_energy_eV_per_atom": 4.9, "band_gap_eV": 0.46, "density_g_per_cm3": 6.77, "volume_Å3_per_atom": 15.82, "magnetic_order": "ferrimagnetic", "kind_of_order_is_decided_in_this_method": true, "net_moment_μB_per_formula_unit": 5.0, "formation_energy_with_spin_orbit_eV_per_atom": -2.463, "band_gap_with_spin_orbit_eV": 0.0, "dimensions_of_bonding": 3, "is_polar": false, "nearest_neighbours_Å": {"Pu–O": 1.98, "Bi–O": 2.28, "K–O": 3.04}, "neighbours": {"K": "12 O at 3.04 Å [KO₁₂ cuboctahedron]", "Bi": "6 O (2 at 2.28 and 4 at 2.31 Å) [BiO₆ octahedron]", "Pu1": "6 O at 2.01 Å [PuO₆ octahedron]", "Pu2": "6 O (2 at 1.98, 2 at 2.15 and 2 at 2.29 Å) [PuO₆ octahedron, uneven bonds]", "O1": "2 Pu at 2.15 Å (180° apart) and 4 K at 3.04 Å", "O2 and O3": "1 Pu at 1.98 to 2.01 Å, 1 Bi at 2.28 to 2.31 Å and 4 K at 3.04 Å", "O4": "2 Pu at 2.01 and 2.29 Å (180° apart) and 4 K at 3.04 Å"}, "shortest_distances_of_other_pairs_Å": {"K–Bi": 3.72, "K–Pu": 3.72}, "lowest_mixture_of_other_formulas": [{"formula": "K2PuO4", "space_group": "I4/mmm", "share_of_atoms": 0.408, "formation_energy_eV_per_atom": -2.475, "structure_is_from": "the Materials Project"}, {"formula": "K2Pu2O7", "space_group": "P-1", "share_of_atoms": 0.367, "formation_energy_eV_per_atom": -2.639, "structure_is_by_analogy": true}, {"formula": "KBi3O5", "space_group": "P2_1/c", "share_of_atoms": 0.15, "formation_energy_eV_per_atom": -1.387, "structure_is_by_analogy": true}, {"formula": "PuO2", "space_group": "Fm-3m", "share_of_atoms": 0.075, "formation_energy_eV_per_atom": -3.581, "structure_is_from": "the Materials Project"}], "energy_above_that_mixture_meV_per_atom": 27}, "structure": {"cell": {"a": 8.586, "c": 8.583}, "sites": [["K", "8f", 0.25, 0.25, 0.25], ["Bi", "2a", 0, 0, 0], ["Pu", "2b", 0, 0, 0.5], ["Pu", "4c", 0, 0.5, 0], ["O", "4d", 0, 0.5, 0.25], ["O", "4e", 0, 0, 0.2657], ["O", "8i", 0.2689, 0, 0], ["O", "8j", 0.2664, 0.5, 0]], "relaxed_in": "r²SCAN", "before_relaxation": {"source": "a calculated one from the Alexandria database", "space_group": "Im-3m", "cell": {"a": 8.634}, "sites": [["K", "8c", 0.25, 0.25, 0.25], ["Bi", "2a", 0, 0, 0], ["Pu", "6b", 0, 0.5, 0.5], ["O", "12d", 0.25, 0, 0.5], ["O", "12e", 0.2688, 0, 0]]}}, "notes_on_the_results": {"notes": ["The crystal's relaxation began in space group Im-3m with 20 atoms in the primitive cell, and didn't keep that symmetry.", "Through its 6 O, Bi shares corners with 6 Pu. Through its 6 O, each Pu shares corners with 2 Bi and 4 Pu (Pu–O–Pu 180°). That count leaves out K.", "The formation energy is relative to bcc K, rhombohedral Bi, distorted δ-Pu (not its usual form, antiferromagnetic in r²SCAN, unlike the real metal) and O₂ molecules.", "The starting structure's symmetry leaves electrons in a partly filled degenerate level, so strains that split it were tried too, and led to this state.", "Spin–orbit coupling, which the search of orders leaves out, splits an f shell's levels by itself, so the real crystal may gain nothing by distorting.", "Whether the band gap is direct is left open, since the calculated cell is nearly 4 copies of a smaller one, whose bands it folds together. r²SCAN puts the filled 5f levels of plutonium too high and the empty ones too low, so the real gap may be much wider than r²SCAN's, as it was by 1.5 to 2 eV in our tests of three dioxides.", "With spin–orbit coupling it has no gap, as the valence and conduction bands, of both spins together, overlap by at least 0.22 eV."]}, "run_times": {"relaxation_and_ground_state": ["The learned potential PET-OMat, first guess at the structure, which DFT may not use (20 atoms): 7 s on 4 vCPUs (Intel Xeon).", "r²SCAN single point, 16 runs (20 atoms): from 13 s (3×3×3 k-mesh, spin-polarised) to 2.0 min (108 k-points, spin-polarised) on 4 vCPUs, summing to 11 min.", "r²SCAN single point, 28 runs (spin-polarised): from 19 s (20 atoms, 3×3×3 k-mesh) to 15 min (40 atoms, 64 k-points, light settings) on 16 vCPUs, summing to 53 min.", "r²SCAN relaxation, 6 runs (spin-polarised): from 29 s (20 atoms, 4×4×4 k-mesh, 5 steps) to 4.8 min (40 atoms, 36 k-points, 10 steps) on 16 vCPUs, summing to 13 min.", "r²SCAN single point with band energies, 3 runs (20 atoms, spin-polarised): from 12 s (32 k-points, bands at 13 k-points) to 51 s (108 k-points, bands at 66 k-points) on 16 vCPUs, summing to 1.8 min.", "r²SCAN+SOC single point with band energies (20 atoms, 32 k-points, bands at 13 k-points): 59 s on 16 vCPUs (AMD EPYC).", "Together these used 19 vCPU-hours."]}}